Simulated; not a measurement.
{"formula": "Sr2TaO3N", "space_group": "Cmcm", "property": "spin–orbit splittings at the band edges", "method": {"name": "r²SCAN with spin–orbit coupling", "program": "dft", "known_error": "In our tests on 11 semiconductors with no atom heavier than tellurium, r²SCAN's split-off energies were typically 5% under the measured ones (in Carrier and Wei, arXiv:cond-mat/0403409), while its gaps are usually too narrow, and its spin splittings have had only one test against measurement (Sakano et al., arXiv:1205.3005)."}, "notes": ["The bands, and so the gap, were made self-consistent with spin–orbit coupling, with no atom moved.", "The crystal has an inversion, which with time reversal keeps every level twofold, so no band's spins are split.", "Coordinates of k are in the reciprocal axes of the conventional cell.", "The remaining notes are on the crystal's structure and ground state.", "The gap in r²SCAN is typically 20 to 30% too narrow, by our tests."], "values": {"r²SCAN_gap_without_the_coupling_eV": 1.39, "r²SCAN_gap_with_the_coupling_eV": 1.38, "valence_top_at": "Γ", "conduction_bottom_at": "zone-boundary point k = (1, 0, 0)", "valence_spin_splitting_meV": 0, "valence_spin_splitting_coefficient_α_eV_Å": 0, "conduction_spin_splitting_meV": 0, "conduction_spin_splitting_coefficient_α_eV_Å": 0}, "structure": {"cell": {"a": 12.502, "b": 5.778, "c": 5.718}, "sites": [["Sr", "8g", 0.1444, 0.2299, 0.25], ["Ta", "4c", 0, 0.7319, 0.25], ["O", "4a", 0, 0, 0], ["O", "8g", 0.1604, 0.775, 0.25], ["N", "4b", 0, 0.5, 0]], "relaxed_in": "r²SCAN", "starting_structure": "a calculated one from the Open Quantum Materials Database"}, "ground_state": {"method": "r²SCAN", "program": "dft", "energy_above_hull_meV_per_atom": 0, "magnetic_order": "none"}, "notes_on_the_results": {"notes": ["Without the coupling, neither edge is a threefold level that lies clear of the other bands, so no split-off energy is given."]}, "run_times": {"this_property": ["r²SCAN+SOC single point with band energies (14 atoms, 48 k-points, with a search for the band edges over many further k-points): 16 s on 16 vCPUs (AMD EPYC)."]}}